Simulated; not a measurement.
{"formula": "RbNaIn2Br8", "space_group": "I-4m2", "property": "refractive index and optical absorption", "method": {"name": "r²SCAN+rVV10 by independent particles, moved to HSE06's gap, without excitons, local fields, phonons or spin–orbit coupling", "program": "dft", "known_error": "In our tests on 54 crystals with direct gaps over 1.2 eV, it missed the refractive index measured below the gap by 3% on average, while Abbe numbers were about a quarter too high, and absorption near the edge was often only half the measured."}, "notes": ["The onsets rest on HSE06's gap, which is too narrow in such halides, and leave out excitons, which lower a real edge and so take back part of that error. In our tests on five, that gap lay from 1.5 eV under the measured edge of absorption to 0.3 above it.", "The remaining notes are on the crystal's structure and ground state.", "The gap of a halide in r²SCAN+rVV10 is typically 25 to 35% too narrow, by our tests."], "caution": "Some of these results are doubtful; see the notes after them.", "structure": {"cell": {"a": 10.395, "c": 8.63}, "sites": [["Rb", "2a", 0, 0, 0], ["Na", "2c", 0, 0.5, 0.25], ["In", "2b", 0, 0, 0.5], ["In", "2d", 0, 0.5, 0.75], ["Br", "8i", 0.1955, 0, 0.6725], ["Br", "8i", 0.3178, 0, 0.0587]], "relaxed_in": "r²SCAN+rVV10", "starting_structure": "a calculated one from the Alexandria database"}, "values": {"refractive_index_at_long_wavelengths": 1.73, "electronic_permittivity": 2.98, "refractive_index_at_589_nm": 1.77, "refractive_index_at_589_nm_by_polarisation": {"across c": 1.74, "along c": 1.83}, "birefringence_at_long_wavelengths": 0.074, "birefringence_at_589_nm": 0.087, "abbe_number": 23, "onset_of_direct_absorption_at_1_per_μm_eV": 4.1, "onset_above_band_gap_eV": 0.03, "onset_of_direct_absorption_at_10_per_μm_eV": 4.64, "direct_absorption_at_589_nm_per_μm": 0, "efficiency_of_an_ideal_solar_cell_0.5_μm_thick_by_direct_absorption_percent": 0.0}, "ground_state": {"method": "r²SCAN+rVV10", "program": "dft", "energy_above_hull_meV_per_atom": 84, "magnetic_order": "none"}, "notes_on_the_results": {"notes": ["Every transition is moved up by 0.66 eV, which makes the least direct gap 4.07 eV, as in HSE06. That is also its band gap.", "The transition across r²SCAN+rVV10's least direct gap, at Γ, is allowed: its Kane energy 2|p|²/m is 2.43 eV, as a mean over polarisations (0.00 across c and 7.3 along c).", "Some polarisation reaches 1 per μm at 4.07 eV, and at 4.25 eV all of them do, a spread of 0.18 eV. By axis, it is first reached at 4.25 eV across c and 4.07 eV along c.", "Up to 11 eV, the mean ε₂, smoothed by 0.1 eV, has peaks of 2.2 at 5.2 eV, 1.4 at 6.2 eV, 3.4 at 7.4 eV and 3.7 at 9.5 eV.", "Spin–orbit coupling, which is left out, narrows the least direct gap by 0.13 eV, and may move the onsets by as much."]}, "run_times": {"this_property": ["HSE06 single point with band energies (12 atoms, 3×3×3 k-mesh, bands at 6 k-points): 22 s on 16 vCPUs (Intel Xeon).", "r²SCAN+rVV10 single point with independent-particle optics (12 atoms, 32 k-points, 129 bands, k·p interpolation between the k-points): 1.9 min on 4 vCPUs (Intel Xeon).", "r²SCAN+rVV10 single point with independent-particle optics (12 atoms, 32 k-points, 1 k-point for the optics, 31 empty bands): 59 s on 4 vCPUs (Intel Xeon).", "Together these used 17 vCPU-minutes."]}}